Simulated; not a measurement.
{"formula": "HoFeSi", "space_group": "P4/nmm", "property": "Bader charges", "method": {"name": "r²SCAN, with Bader's analysis of the density", "program": "our DFT code", "known_error": "In our tests on ten compounds of lanthanides with 4f in the core, our DFT code's charge on the lanthanide was 0.03 to 0.08 e higher than VASP's, and no other element's differed by more."}, "notes": ["A Bader charge is not an oxidation state: in a salt it's usually smaller, and in an alloy it also counts how the atoms share the space.", "Our own script averages the atoms' charges, and gives any maximum of the density on a bond between two like atoms of a non-metal or metalloid to those atoms.", "Electrons between the atoms, as in an electride, count as an atom's unless the density has a maximum there.", "The remaining notes are on the crystal's structure and ground state.", "Ho is calculated as trivalent, with its 4f electrons held in the core, so their moment and levels are left out. Its PAW file is pslibrary's, regenerated with an added f projector that was set by agreement with VASP.", "r²SCAN puts the magnetic metals Cr, Fe and Co too low in energy beside many of their compounds, so one that has been made can seem unstable, most of all where that element is among its competing phases.", "r²SCAN can give a metal moments that are too large, or that the real one lacks, and can choose the wrong order."], "caution": "The crystal's structure or ground state is in some doubt; see the notes after the results.", "values": {"mean_charges_e": {"Ho": 1.43, "Fe": 0.03, "Si": -1.46}, "mean_basin_volumes_Å3": {"Ho": 17.2, "Fe": 13.5, "Si": 23.4}}, "structure": {"origin_choice": 2, "cell": {"a": 3.913, "c": 7.06}, "sites": [["Ho", "2c", 0.25, 0.25, 0.334], ["Fe", "2a", 0.75, 0.25, 0], ["Si", "2c", 0.25, 0.25, 0.7822]], "relaxed_in": "r²SCAN", "starting_structure": "a calculated one from the Materials Project"}, "ground_state": {"method": "r²SCAN", "program": "our DFT code", "energy_above_hull_meV_per_atom": 43, "magnetic_order_without_4f_moments": "ferromagnetic"}, "notes_on_the_results": {"notes": ["The remaining notes are on the crystal's structure and ground state.", "Learned potentials relaxed some other structures of this formula and put them higher, and DFT didn't calculate them, so one may still be lower."]}, "run_times": {"this_property": ["Our DFT code, r²SCAN single point with Bader charges (6 atoms, 810 k-points, spin-polarised): 39 s on 4 vCPUs (AMD EPYC)."]}}